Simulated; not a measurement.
{"film": "CoSi2", "face": "CoSi₂(110)", "precursor": "Co(CH2CHCH2)(CO)3", "co_reactants": ["SiH3N(CH3)2"], "about": "A calculated cycle of thermal atomic layer deposition (ALD), in growth on one face of the film itself, so it says nothing of nucleation on another material. Its values are calculated, and use a measurement only where they say so. The precursor and the process may never have been tried, and volatility wasn't calculated. * marks an adsorbed species, (g) a gas and (s) a solid. Formulas show which atoms are joined, and no multiple bonds.", "caveat": "In rev-vdW-DF2's tests of this slab with Cl, CO and an adatom, a finer k-mesh than the energies' moved an energy of adsorption by up to 0.03 eV (1.8%), a wider cell (where the site was the same) by 0.02 eV (1.3%), and more held layers by 0.03 eV (1.8%), where the percentages are of those energies' mean size.", "series": ["Thermal ALD on CoSi₂(110) with SiH3N(CH3)2, in which the metal's precursor changes", "Thermal ALD on CoSi₂(110) from Co(CH2CHCH2)(CO)3, in which the co-reactant changes", "Thermal ALD from Co(CH2CHCH2)(CO)3 and SiH3N(CH3)2, in which the film or its face changes"], "conditions": "Co(CH2CHCH2)(CO)3 at 10 Pa for 2 s, then SiH3N(CH3)2 at 100 Pa for 10 s, each followed by 5 s in vacuum.", "method": {"slab": "The slab was cut from the crystal at rev-vdW-DF2's lattice (a = 5.349 Å), and is 7.6 Å thick, with its lowest 60% of atoms held and Co and Si outermost. In rev-vdW-DF2 its surface energy is 16% above that of the lowest face that was tried, (111), at chemical potentials midway between those of the film's equilibria with its two neighbouring solids.", "dft": "Plane-wave PAW DFT in our DFT code. Each adsorbed fragment and each step was calculated alone on a slab about 11 to 14 Å wide. Learned potentials proposed poses and paths, and rev-vdW-DF2 gave the structures and the adsorbates' harmonic vibrations. r²SCAN+rVV10, optB88-vdW and RPBE are single points on those. optB88-vdW is close kin to rev-vdW-DF2, so their agreement shows little. RPBE has no dispersion, and can leave a molecule unbound on those structures, which acts as a false barrier to its landing, so its kinetics means little for bulky precursors.", "network": "The steps were listed by rule: the loss of each ligand, the scissions of small fragments, chosen transfers of H and of ligands, and the ways to volatile products. A step outside that list may be faster. A metal complex or silane that any of our cycles doses is taken only in the pose in which it lands, even where a step makes it on the face. Some have a form that is lower by 0.2 to about 2 eV, so such a step can be far too slow. A larger ligand breaks down only by the one or two routes that a rough search with the learned potential PET-MAD found easiest, and takes H in one order. That choice matters: for one Ru precursor, adding other cycles' carbon fragments cut the growth 7 to 600 times, and the precursor's own deposition thousands of times.", "rates": "Harmonic transition-state theory, on the adsorbates' own modes less a saddle's lowest, with those under 50 cm⁻¹ raised to that, and ideal gases with their full entropy. There's no tunnelling, and equivalent paths count once. Diffusion and a molecule's landing in its adsorbed state are assumed to have no barrier. An atom joins or leaves a solid, with no barrier, as a bare adatom. On a flat face a lone one usually lies well above the solid, so the last ligand may leave more easily at a real step or island. A metal atom can also do so with one of the face's O, as at a kink, and in a further run with one halogen. Either can give etching, which may or may not be real. Where DFT's layers of a compound film's own elements, or of Al or Zn, gather into islands, atoms also pass straight between those and the solids, which can speed etching as well as growth, though a step's values are a lone adatom's. Other atoms first have to leave theirs.", "simulation": "Our own mean-field rate equations, with 15 sites a nm² and nothing fitted to measurements, ran from the clean face for up to 100 cycles. Residues can go on building up for thousands, so even a growth that isn't marked as still changing may later fall, or stop. By-products never return, one with a metal, Si or B but no C or H leaves no faster than its vapour pressure in that functional allows (where it isn't also a reactant, and the calculated solids and 100 Pa of O2 can make it up; RPBE's is often many powers of ten above the others', and can give false etching), and the face keeps its structure. In a cycle, residues stay on top and block the face, and a solid that their chemical potentials favour is only noted. The precursor was also run by itself, on the steps that all its cycles on this face share, and once more with its metal's carbides, nitrides, oxides and phosphides free to grow and one atomic layer of the film within reach. Any carbon of its own can also become graphite, with no barrier, in a third such run, and in no other. In those three its own O, and its N except on a nitride, are crowded as its other fragments are. No other solid has a surface of its own, so the model can miss the growth of an oxide that ends a real window. The cycles ended sooner only where they repeated exactly, or were very slow to integrate. Any others are marked as still changing if their deposit varied by over 5% plus 0.005 atoms a nm² in the last 30, unless they swing. A swing's mean can depend on the time steps. The metal and each calculated compound of the film's two elements can grow, with no barrier to nucleation or to mixing, though a bare metal atom reaches a compound only through its pure solid, and one atomic layer of the earlier film can react in each cycle, or in the whole of a reactant's run by itself. Many windows rest on that depth. Si or B that nothing takes up stays adsorbed, so its dose limits itself by assumption. Bare foreign adatoms that are under 1e-20 a site name no solid, unless the face also holds islands of them, or bare carbon chains.", "crowding": "A fragment's binding weakens as in DFT's layers of it, or of one with the same two or more atoms other than H, and steeply beyond the densest, which a small cell can make too sharp for a large ligand. Any other, and NH3, is raised by the layer's spreading pressure times its van der Waals footprint, and if it's volatile by at most its binding. Any attraction in DFT's layers is left out, unless single atoms gather into islands. A gas with a calculated vapour pressure counts as volatile above 1e-4 Pa, a sharp switch that can itself start or stop the growth. Only this cycle's own layers lend their curves, so another cycle on this face may crowd the same fragment differently. A molecule that may lie on top of the layer takes almost no room, so one that evaporates slowly can pile up past a layer. A metal complex's saddle is raised as its reactants are, and any other by the mean of its two sides. There are no hydrogen bonds between unlike species, so NH3 and H2O are hindered too much. In 5678 of our rev-vdW-DF2 calculations of a fragment or a saddle in a layer of another, made after this rule was chosen, the mean rise was 0.52 eV, and 0.80 eV by this rule, whose mean error was 0.50 eV (77% of the rises' mean size). 40% of those layers were of O, CO, Cl or F, and 75% on pure metals. A full layer can jam, since a step's products need their whole size in it, which can give a false lack of growth. Growth can be very sensitive to those sizes: making one residue 7% smaller cut one cycle's a hundredfold, and giving fragments that differ only in H their own sizes, in place of one, moved some onsets by over 200 K, in several functionals alike. The model also assumes that H crowds only H, that bare metal atoms crowd only each other, that a co-reactant's own O, N, halogen, Si, B, Al or Zn species crowd only each other (but for O beside a halide or oxide precursor), and that all the rest crowd each other. In DFT's layers those groups do crowd each other. The assumption stands in for a real layer's defects and for reactions on top of it, so the groups' amounts can add up to more than a real face holds. One further run has a single group. Where a layer was calculated in two cells, and its lone fragment binds more strongly in the wider one than in the narrower, that gain is left out, as is any smaller repulsion."}, "checks_against_measurements": ["This model missed our pass mark against published processes (70% of each outcome right, and temperatures within 50 K, better than guessing their median and 75% in order). So did an earlier version, whose cases guided its changes. It ran at its own doses, on flat faces, and is fitted to no case, but wasn't built blind to any. Growth counted, self-limited or not, at any temperature that the paper tried, unless one foreign solid stayed favoured. The figures are rev-vdW-DF2's. Its new cases are too few for a pass. Of 6 processes that grew the metal, it grew it in 3, but all of those are just old cases with one more dose. In 6 that grew an oxide or a nitride, it grew no metal, but nothing else either. For 7 precursors, its temperatures of decomposition were a mean 219 K from the published ones (42% of the absolute temperature; +162 K with its sign), or 120 K (23%; +40 K) if their carbon can become graphite, against 85 K for guessing their median. Many of the published ones are only upper bounds, and one is disputed. On the old cases, which are no test of the changes, it grew the metal in 19 of the 24 that did (RPBE in 4, and rev-vdW-DF2 in 2 if every adsorbate crowds every other), and wrongly in 3 of the 11 that didn't. It was off by 78 K (16%; +58 K) in 18 lowest reported temperatures of growth, against 47 K for guessing, and by 267 K (50%; +255 K) in 8 of decomposition, or 126 K (24%; +37 K) with graphite, against 86 K. Temperatures outside 50 to 650 °C count as those ends, and without graphite 9 of the 15 precursors didn't decompose below 650 °C. Most of the processes that grew the metal burn the ligands of Ru, Rh or Ir, and none confirms the model's growth from a chloride, or of a silicide or an aluminide.", "The model also missed our pass mark on published processes for Co, Cu, Ni, Pt, W and four nitrides, with no silicide or aluminide among them. They were listed beforehand, but the model was then changed after runs on closely related cycles, and a few weren't calculated. In rev-vdW-DF2 it grew the metal in 13 of 15 that did (7 if every adsorbate crowds every other, and 4 in RPBE), though two of those were only a Cu precursor's own decomposition. The count stayed at 13 until more of nitrogen's steps were added, which made it 14, but that came after these results had been seen, so the gain is no test. It grew the metal in just 2 of 12 more that had been set aside as poorer tests. It grew a conducting nitride in 2 of 10 that did, and only from 450 °C. Of 28 that gave an oxide, another nitride or nothing, it wrongly grew the conductor in 11 (4 with that crowding), and nothing in 14. With O₂ or O₃ as the only co-reactant, all 12 processes of Co, Cu, Ni and W really gave oxides, but it gave the metal in 7. It was off by a mean 122 K (23% of the absolute temperature; +89 K with its sign) in 11 lowest reported temperatures of growth, most of all on the nitrides, against 79 K for guessing their median. In 11 temperatures of decomposition, many only bounds and none on Cu or Ni, it was off by 264 K (51%; +264 K), or 135 K (26%; +84 K) with graphite, against 66 K. Those figures count as 650 °C the 2 that didn't grow below that, and the 7 that didn't decompose (1 with graphite).", "Against the tabulated enthalpies of 26 whole reactions of 12 precursors (halides, carbonyls and RuO₄), for each molecule of precursor, the mean absolute error was 1.57 eV (47% of the mean size) in rev-vdW-DF2, 1.59 (47%) in r²SCAN+rVV10, 1.94 (57%) in optB88-vdW and 1.76 (52%) in RPBE. Every one was too far uphill in every method, so the methods' spread doesn't show this error. VASP repeated three of them in all but RPBE, and was a further 0.05 to 0.36 eV uphill (2% to 13% of the error). In rev-vdW-DF2, 93 differences between them of over 0.3 eV (5.1 on average) were 15% off, and 95% had the right sign. So rev-vdW-DF2 missed our pass mark (0.5 eV and 15%). For 3 that burn two precursors' ligands, the mean absolute error was 5.53 eV (8.9% of the mean size) in rev-vdW-DF2, 4.46 (7.1%) in r²SCAN+rVV10, 5.67 (9.1%) in optB88-vdW and 4.88 (7.8%) in RPBE. So rev-vdW-DF2 missed our pass mark (the same).", "Against 15 barriers of small molecules on Ru, Rh, Ir and NiAl, derived from measurements (three are those of functionals that match molecular beams, one of them RPBE), the mean absolute error was 0.41 eV (46% of the mean size) in rev-vdW-DF2, 0.50 (55%) in r²SCAN+rVV10, 0.35 (39%) in optB88-vdW and 0.16 (18%) in RPBE. On average rev-vdW-DF2 put the 7 from the gas 0.56 eV (77%) too low, the 5 splittings on the surface 0.29 eV (31%) too low and the 3 recombinations 0.28 eV (22%) too high. In rev-vdW-DF2, 29 differences between them of over 0.2 eV (0.87 on average) were 58% off, and 86% had the right sign. So rev-vdW-DF2 missed our pass mark (0.2 eV and 25%, with differences under 50% off and 85% right in sign). RPBE met it. Trends between faces are barely tested. No measured case had a halogen, a precursor or a large ligand, or was on Mo or a silicide.", "Against 9 binding energies of H, O and small molecules on Ru, Rh and Ir, derived from measurements, the mean absolute error was 0.33 eV (29% of the mean size) in rev-vdW-DF2, 0.49 (43%) in r²SCAN+rVV10, 0.33 (29%) in optB88-vdW and 0.29 (25%) in RPBE. In rev-vdW-DF2, all of them were too strong. RPBE's error is mostly that of NH₃ and two alkanes, which it binds too weakly or not at all. In rev-vdW-DF2, 7 differences between them of over 0.2 eV (0.61 on average) were 25% off, and 100% had the right sign. So rev-vdW-DF2 missed our pass mark (0.2 eV and 25%, with differences under 50% off and 85% right in sign). Trends between faces are barely tested. No measured case had a halogen, a precursor or a large ligand, or was on Mo or a compound."], "this_network": {"fragments": 82, "steps": {"with a saddle": 130, "with no saddle on their lowest proposed path": 2, "with an estimated top": 3, "dropped, since a fragment of theirs falls apart by itself": 1}, "layers": 21}, "how_steps_are_given": "Each functional's list is the reaction energy and the barrier (electronic, in eV), and log10 of the rate constant per second at 200, 300 and 400 °C. All are for the bare face, and count from reactants that lie apart, so crowding changes them. A rate is the constant times each reactant's coverage, and a landing's is for one site at its dose's pressure. The bonds and the prefactor are rev-vdW-DF2's, and the prefactor goes with the electronic barrier at 300 °C. The lists of fastest steps rank only scissions, chosen transfers and desorption, and not additions or most other reverse steps, which may be faster.", "cycle": {"simulation": "rev-vdW-DF2's at 400 °C", "outcome": "no growth of CoSi2, with solid C favoured", "route": "A closed route for one unit of film, which doesn't run at any useful rate. It's pieced together from the commonest steps in any of that simulation's cycles, with a preference for taking up a co-reactant and for ordinary by-products.", "net": {"reaction": "Co(CH2CHCH2)(CO)3(g) + 2 SiH3N(CH3)2(g) → CoSi2(s) + CH3CHCH2(g) + 2 CH3NCH2(g) + 3 CO(g) + 7/2 H2(g)", "electronic energy, and free energy at 200, 300 and 400 °C with each gas at 1 bar, in eV": {"rev-vdW-DF2": [3.21, -1.4, -2.25, -3.09], "r²SCAN+rVV10": [3.6, -1.02, -1.86, -2.7], "optB88-vdW": [3.43, -1.18, -2.03, -2.87], "RPBE": [2.69, -1.92, -2.77, -3.61]}, "agreement": "The functionals agree on the sign at 300 °C, where they differ by up to 0.91 eV, or 41% of its mean size.", "by_other_methods": {"about": "Enthalpy at 298 K, partly from measurement. The gases and the solid's free atoms are in each method, in Gaussians, with rev-vdW-DF2's vibrations. The atoms condense by their elements' measured enthalpies of sublimation (CRC Handbook, 2000), and a compound forms from its elements in rev-vdW-DF2. It has no spin–orbit coupling, whose lowering of a heavy atom would put deposition further downhill. No rate or simulation uses it. Against the tabulated enthalpies of 12 reductions of gaseous halides and oxides by H₂, the mean absolute error was 0.46 eV (20% of the mean size) in ωB97M-V, 0.55 (23%) in ωB97M(2) and 0.35 (15%) in CCSD(T). So ωB97M-V missed our pass mark (0.5 eV and 15%). On the 26 reactions by which the slabs' methods were checked, the mean absolute error was 0.72 eV (21% of the mean size) in ωB97M-V, 0.85 (25%) in ωB97M(2) and 0.32 (9.4%) in CCSD(T). On the 3 that burn ligands, the mean absolute error was 1.68 eV (2.7% of the mean size) in ωB97M-V, 1.68 (2.7%) in ωB97M(2) and 0.32 (2.1%) in CCSD(T) (on the 1 that gave a value). No scored case had Rh or Ir. The double hybrid ωB97M(2) can break down on Ni and Co complexes: it gives 4.0 eV for Ni(CO)4 → Ni + 4 CO, over twice CCSD(T)'s 1.9. No scored case had Co.", "enthalpy_at_25_°C_eV": {"ωB97M-V": 0.7, "ωB97M(2)": 4.38}}}, "doses": [{"dose": "Co(CH2CHCH2)(CO)3", "sum": "Co(CH2CHCH2)(CO)3(g) + 1/3 CHCHCH* + 2 Si* → CoSi2(s) + CH3CHCH2(g) + 3 CO(g) + 1/2 C2*", "steps": [{"step": "Co(CH2CHCH2)(CO)3(g) → Co(CH2CHCH2)(CO)3*", "rev-vdW-DF2": [-0.53, 0.0, 3.8, 3.7, 3.4], "r²SCAN+rVV10": [-0.64, 0.0, 3.8, 3.7, 3.7], "optB88-vdW": [-0.67, 0.0, 3.8, 3.7, 3.7], "RPBE": [0.31, 0.31, -4.2, -3.4, -2.8]}, {"step": "Co(CH2CHCH2)(CO)3* → Co(CO)3* + CH2CHCH2*", "note": "Its top isn't a converged saddle, but is held where a learned potential's was. In DFT further bonds parted beyond its top.", "rev-vdW-DF2": [-2.6, 0.1, 11.2, 11.4, 11.5], "r²SCAN+rVV10": [-3.02, 0.14, 10.8, 11.0, 11.2], "optB88-vdW": [-2.37, 0.09, 11.3, 11.4, 11.6], "RPBE": [-2.06, 0.0, 12.2, 12.2, 12.2], "log10_prefactor": 12.3}, {"step": "Co(CO)3* → Co(CO)2* + CO*", "rev-vdW-DF2": [-0.3, 0.31, 9.8, 10.4, 10.8], "r²SCAN+rVV10": [-0.3, 0.44, 8.4, 9.2, 9.7], "optB88-vdW": [-0.36, 0.28, 10.1, 10.6, 10.9], "RPBE": [-0.39, 0.3, 9.9, 10.4, 10.8], "bonds_at_the_saddle": "Co–C 2.16 Å", "log10_prefactor": 13.1}, {"step": "Co(CO)2* → Co(CO)* + CO*", "note": "Its lowest proposed path had no saddle. Any further barrier is the height of a pose on that path over the lowest one.", "rev-vdW-DF2": [-1.37, 0.12, 12.2, 12.5, 12.7], "r²SCAN+rVV10": [-1.51, 0.19, 11.4, 11.8, 12.1], "optB88-vdW": [-1.23, 0.22, 11.1, 11.6, 11.9], "RPBE": [-1.32, 0.22, 11.1, 11.6, 12.0], "log10_prefactor": 13.5}, {"step": "CHCHCH* → C2H2* + CH*", "times": "1/3", "rev-vdW-DF2": [0.79, 2.21, -8.9, -5.0, -2.2], "r²SCAN+rVV10": [0.64, 2.32, -10.1, -5.9, -3.0], "optB88-vdW": [0.81, 2.2, -8.8, -4.9, -2.1], "RPBE": [0.76, 2.24, -9.2, -5.2, -2.4], "bonds_at_the_saddle": "C–C 2.43 Å", "log10_prefactor": 14.5}, {"step": "Co(CO)* → Co* + CO*", "rev-vdW-DF2": [-0.18, 0.56, 6.8, 7.8, 8.5], "r²SCAN+rVV10": [-0.1, 0.66, 5.8, 7.0, 7.8], "optB88-vdW": [-0.23, 0.59, 6.5, 7.6, 8.3], "RPBE": [-0.23, 0.62, 6.2, 7.3, 8.1], "bonds_at_the_saddle": "Co–C 2.11 Å", "log10_prefactor": 12.7}, {"step": "C2H2* → CHC* + H*", "times": "1/3", "rev-vdW-DF2": [1.01, 1.83, -4.1, -1.0, 1.2], "r²SCAN+rVV10": [0.97, 1.92, -5.0, -1.8, 0.5], "optB88-vdW": [1.03, 1.93, -5.2, -1.9, 0.4], "RPBE": [1.07, 1.91, -5.0, -1.8, 0.5], "bonds_at_the_saddle": "C–H 1.60 Å", "log10_prefactor": 15.1}, {"step": "CHC* → C2* + H*", "times": "1/3", "rev-vdW-DF2": [0.43, 1.29, 0.8, 3.1, 4.6], "r²SCAN+rVV10": [0.31, 1.4, -0.4, 2.0, 3.7], "optB88-vdW": [0.41, 1.31, 0.6, 2.9, 4.5], "RPBE": [0.49, 1.3, 0.7, 2.9, 4.5], "bonds_at_the_saddle": "C–H 1.61 Å", "log10_prefactor": 14.4}, {"step": "CO* → CO(g)", "times": "3", "rev-vdW-DF2": [1.72, 1.72, -1.8, 1.2, 3.3], "r²SCAN+rVV10": [1.85, 1.85, -3.2, 0.1, 2.4], "optB88-vdW": [1.71, 1.71, -1.7, 1.3, 3.4], "RPBE": [1.39, 1.39, 1.7, 4.1, 5.8], "log10_prefactor": 16.3}, {"step": "CH* → C* + H*", "times": "1/3", "rev-vdW-DF2": [0.91, 1.78, -4.4, -1.2, 0.9], "r²SCAN+rVV10": [0.86, 1.88, -5.4, -2.1, 0.2], "optB88-vdW": [0.91, 1.8, -4.6, -1.4, 0.8], "RPBE": [0.96, 1.86, -5.2, -1.9, 0.4], "bonds_at_the_saddle": "C–H 1.75 Å", "log10_prefactor": 14.4}, {"step": "CH2CHCH2* + H* → CH3CHCH2*", "rev-vdW-DF2": [-0.42, 0.43, 8.5, 9.3, 9.9], "r²SCAN+rVV10": [-0.21, 0.56, 7.2, 8.2, 9.0], "optB88-vdW": [-0.59, 0.44, 8.4, 9.2, 9.8], "RPBE": [-0.62, 0.4, 8.9, 9.6, 10.2], "bonds_at_the_saddle": "C–H 1.52 Å", "log10_prefactor": 13.1}, {"step": "CH3CHCH2* → CH3CHCH2(g)", "rev-vdW-DF2": [1.36, 1.36, 4.1, 6.5, 8.1], "r²SCAN+rVV10": [1.53, 1.53, 2.3, 5.0, 6.8], "optB88-vdW": [1.45, 1.45, 3.2, 5.7, 7.5], "RPBE": [0.61, 0.61, 12.1, 13.1, 13.1], "log10_prefactor": 18.4}, {"step": "2 C* → C2*", "times": "1/6", "rev-vdW-DF2": [-0.64, 0.95, 3.5, 5.2, 6.4], "r²SCAN+rVV10": [-0.49, 1.35, -0.8, 1.7, 3.5], "optB88-vdW": [-0.66, 4.1, 5.7, 6.9], "RPBE": [-0.55, 1.14, 1.5, 3.6, 5.0], "bonds_at_the_saddle": "C–C 2.17 Å", "log10_prefactor": 13.6}, {"step": "Co* → Co(s)", "reaction_energy_eV": {"rev-vdW-DF2": 1.18, "r²SCAN+rVV10": 1.08, "optB88-vdW": 1.07, "RPBE": 1.26}}, {"step": "Co(s) + Si* → CoSi(s)", "reaction_energy_eV": {"rev-vdW-DF2": -1.18, "r²SCAN+rVV10": -0.94, "optB88-vdW": -1.02, "RPBE": -1.03}}, {"step": "CoSi(s) + Si* → CoSi2(s)", "reaction_energy_eV": {"rev-vdW-DF2": -0.18, "r²SCAN+rVV10": -0.16, "optB88-vdW": -0.19, "RPBE": -0.08}}]}, {"dose": "SiH3N(CH3)2", "sum": "2 SiH3N(CH3)2(g) + 1/2 C2* → 2 CH3NCH2(g) + 1/3 CHCHCH* + 7/2 H2(g) + 2 Si*", "steps": [{"step": "SiH3N(CH3)2(g) → SiH3N(CH3)2*", "times": "2", "rev-vdW-DF2": [-0.93, 0.0, 5.0, 4.9, 4.9], "r²SCAN+rVV10": [-1.09, 0.0, 5.0, 4.9, 4.9], "optB88-vdW": [-0.97, 0.0, 5.0, 4.9, 4.9], "RPBE": [0.11, 0.11, -2.1, -1.7, -1.3]}, {"step": "SiH3N(CH3)2* → SiH2N(CH3)2* + H*, with no saddle by assumption", "times": "2", "note": "Many starts of SiH3N(CH3)2* fell apart as they relaxed on the learned potential PET-MAD, so the simulation lets it split and rejoin with no saddle, beside any path that has one. DFT didn't test that.", "reaction_energy_eV": {"rev-vdW-DF2": -0.78, "r²SCAN+rVV10": -0.95, "optB88-vdW": -0.68, "RPBE": -0.63}}, {"step": "SiH2N(CH3)2* → SiHN(CH3)2* + H*", "times": "2", "rev-vdW-DF2": [0.04, 0.11, 13.0, 13.1, 13.1], "r²SCAN+rVV10": [-0.06, 0.08, 13.0, 13.1, 13.1], "optB88-vdW": [0.09, 0.15, 13.0, 13.1, 13.1], "RPBE": [-0.33, 0.0, 13.0, 13.1, 13.1], "bonds_at_the_saddle": "Si–H 2.18 Å", "log10_prefactor": 14.0}, {"step": "SiHN(CH3)2* → SiN(CH3)2* + H*", "times": "2", "rev-vdW-DF2": [-0.36, 0.18, 11.6, 11.8, 12.0], "r²SCAN+rVV10": [-0.58, 0.03, 13.0, 13.1, 13.1], "optB88-vdW": [-0.2, 0.25, 10.8, 11.2, 11.5], "RPBE": [-0.34, 0.08, 12.7, 12.8, 12.8], "bonds_at_the_saddle": "Si–H 2.28 Å", "log10_prefactor": 13.5}, {"step": "SiN(CH3)2* → N(CH3)2* + Si*", "times": "2", "rev-vdW-DF2": [0.08, 1.02, 0.7, 2.6, 3.9], "r²SCAN+rVV10": [0.09, 1.17, -0.9, 1.3, 2.8], "optB88-vdW": [-0.02, 0.94, 1.5, 3.3, 4.5], "RPBE": [0.49, 1.4, -3.3, -0.7, 1.1], "bonds_at_the_saddle": "N–Si 2.41 Å", "log10_prefactor": 11.6}, {"step": "N(CH3)2* → CH3NCH2* + H*", "times": "2", "rev-vdW-DF2": [0.29, 1.18, 1.3, 3.3, 4.7], "r²SCAN+rVV10": [0.25, 1.14, 1.8, 3.7, 5.0], "optB88-vdW": [0.23, 1.27, 0.3, 2.5, 4.0], "RPBE": [0.12, 1.19, 1.3, 3.2, 4.6], "bonds_at_the_saddle": "C–H 1.58 Å", "log10_prefactor": 13.7}, {"step": "CH3NCH2* → CH3NCH2(g)", "times": "2", "rev-vdW-DF2": [1.89, 1.89, -1.8, 1.5, 3.9], "r²SCAN+rVV10": [2.09, 2.09, -3.9, -0.2, 2.4], "optB88-vdW": [1.98, 1.98, -2.7, 0.8, 3.2], "RPBE": [1.13, 1.13, 6.4, 8.3, 9.6], "log10_prefactor": 18.2}, {"step": "C2* + H* → CHC*", "times": "1/3", "rev-vdW-DF2": [-0.43, 0.86, 4.5, 6.0, 7.1], "r²SCAN+rVV10": [-0.31, 1.09, 2.0, 4.0, 5.4], "optB88-vdW": [-0.41, 0.9, 4.0, 5.7, 6.8], "RPBE": [-0.49, 0.81, 5.0, 6.4, 7.5], "bonds_at_the_saddle": "C–H 1.61 Å", "log10_prefactor": 13.6}, {"step": "CHC* + H* → C2H2*", "times": "1/3", "rev-vdW-DF2": [-1.01, 0.82, 4.9, 6.4, 7.4], "r²SCAN+rVV10": [-0.97, 0.94, 3.6, 5.3, 6.4], "optB88-vdW": [-1.03, 0.9, 4.0, 5.6, 6.7], "RPBE": [-1.07, 0.85, 4.6, 6.1, 7.1], "bonds_at_the_saddle": "C–H 1.60 Å", "log10_prefactor": 13.6}, {"step": "C2* → 2 C*", "times": "1/6", "rev-vdW-DF2": [0.64, 1.59, -3.5, -0.6, 1.4], "r²SCAN+rVV10": [0.49, 1.84, -6.2, -2.8, -0.5], "optB88-vdW": [0.66, 1.55, -3.1, -0.3, 1.7], "RPBE": [0.55, 1.69, -4.5, -1.5, 0.7], "bonds_at_the_saddle": "C–C 2.17 Å", "log10_prefactor": 13.3}, {"step": "C* + H* → CH*", "times": "1/3", "rev-vdW-DF2": [-0.91, 0.87, 4.3, 5.9, 7.0], "r²SCAN+rVV10": [-0.86, 1.02, 2.8, 4.7, 6.0], "optB88-vdW": [-0.91, 4.2, 5.8, 6.9], "RPBE": [-0.96, 0.9, 4.0, 5.7, 6.8], "bonds_at_the_saddle": "C–H 1.75 Å", "log10_prefactor": 13.6}, {"step": "C2H2* + CH* → CHCHCH*", "times": "1/3", "rev-vdW-DF2": [-0.79, 1.43, -1.4, 1.2, 3.0], "r²SCAN+rVV10": [-0.64, 1.68, -4.1, -1.0, 1.1], "optB88-vdW": [-0.81, 1.39, -1.0, 1.5, 3.3], "RPBE": [-0.76, 1.48, -1.9, 0.8, 2.7], "bonds_at_the_saddle": "C–C 2.43 Å", "log10_prefactor": 13.8}, {"step": "2 H* → H2*", "times": "7/2", "rev-vdW-DF2": [0.13, 0.34, 10.7, 11.4, 11.8], "r²SCAN+rVV10": [0.29, 0.49, 9.2, 10.1, 10.7], "optB88-vdW": [0.09, 0.34, 10.7, 11.4, 11.8], "RPBE": [0.07, 0.31, 11.1, 11.7, 12.1], "bonds_at_the_saddle": "H–H 1.38 Å", "log10_prefactor": 14.4}, {"step": "H2* → H2(g)", "times": "7/2", "rev-vdW-DF2": [0.39, 0.39, 11.3, 11.8, 12.2], "r²SCAN+rVV10": [0.52, 0.52, 9.9, 10.7, 11.2], "optB88-vdW": [0.36, 0.36, 11.6, 12.1, 12.4], "RPBE": [0.22, 0.22, 13.0, 13.1, 13.1], "log10_prefactor": 15.3}]}]}, "competing_reactions": {"fastest_steps_of_each_reactant_and_ligand": {"Co(CH2CHCH2)(CO)3*": [{"step": "Co(CH2CHCH2)(CO)3* → Co(CH2CHCH2)(CO)3(g)", "rev-vdW-DF2": [0.53, 0.53, 12.1, 12.9, 13.1], "r²SCAN+rVV10": [0.64, 0.64, 10.9, 11.9, 12.6], "optB88-vdW": [0.67, 0.67, 10.6, 11.6, 12.4], "RPBE": [-0.31, 0.0, 13.0, 13.1, 13.1], "log10_prefactor": 17.6}, {"step": "Co(CH2CHCH2)(CO)3* → Co(CO)3* + CH2CHCH2*", "values": "as above"}, {"step": "Co(CH2CHCH2)(CO)3* → Co(CH2CHCH)(CO)3* + H*", "rev-vdW-DF2": [-1.52, 0.1, 11.2, 11.1, 11.0], "r²SCAN+rVV10": [-2.07, 0.0, 13.0, 13.1, 13.0], "optB88-vdW": [-1.25, 0.36, 8.4, 8.8, 9.1], "RPBE": [-0.62, 1.09, 0.7, 2.4, 3.7], "bonds_at_the_saddle": "C–H 1.69 Å", "log10_prefactor": 12.0}], "SiH3N(CH3)2*": [{"step": "SiH3N(CH3)2* → SiH2N(CH3)2* + H*, with no saddle by assumption", "values": "as above"}, {"step": "SiH3N(CH3)2* → SiH2N(CH3)2* + H*", "note": "Its top is the highest of several saddles.", "rev-vdW-DF2": [-0.78, 0.11, 11.1, 11.3, 11.4], "r²SCAN+rVV10": [-0.95, 0.19, 10.2, 10.5, 10.8], "optB88-vdW": [-0.68, 0.08, 11.4, 11.5, 11.6], "RPBE": [-0.63, 0.07, 11.6, 11.7, 11.7], "bonds_at_the_saddle": "Si–H 1.52 Å", "log10_prefactor": 12.3}, {"step": "SiH3N(CH3)2* → SiH3N(CH3)2(g)", "rev-vdW-DF2": [0.93, 0.93, 9.0, 10.5, 11.5], "r²SCAN+rVV10": [1.09, 1.09, 7.3, 9.1, 10.3], "optB88-vdW": [0.97, 0.97, 8.5, 10.1, 11.2], "RPBE": [-0.11, 0.0, 13.0, 13.1, 13.1], "log10_prefactor": 18.7}], "CH2CHCH2*": [{"step": "CH2CHCH2* → CH2CHCH* + H*", "rev-vdW-DF2": [-0.18, 0.66, 6.3, 7.4, 8.2], "r²SCAN+rVV10": [-0.31, 0.62, 6.8, 7.8, 8.5], "optB88-vdW": [-0.17, 0.7, 5.9, 7.0, 7.9], "RPBE": [-0.08, 0.73, 5.6, 6.8, 7.7], "bonds_at_the_saddle": "C–H 1.18 Å", "log10_prefactor": 13.2}], "CO*": [{"step": "CO* → CO(g)", "values": "as above"}, {"step": "CO* → C* + O*", "rev-vdW-DF2": [-0.12, 2.06, -9.5, -5.8, -3.2], "r²SCAN+rVV10": [-0.36, 2.14, -10.3, -6.5, -3.8], "optB88-vdW": [-0.15, 2.07, -9.5, -5.8, -3.2], "RPBE": [0.16, 2.39, -13.0, -8.6, -5.6], "bonds_at_the_saddle": "C–O 1.78 Å", "log10_prefactor": 12.4}]}, "the_precursor_alone": {"about": "One dose and purge of the precursor on the clean face at 400 °C, in rev-vdW-DF2's simulation.", "gases_given_off_less_taken_up_per_nm2": {"CO(g)": 11, "H2(g)": 3.6, "Co(CH2CHCH2)(CO)3(g)": -3.6, "C2H2(g)": 0.0073}, "left_on_each_nm2": {"Si*": 5.1, "Co*": 4.0, "CHCHCH*": 3.6}, "one_of_its_routes": "Co(CH2CHCH2)(CO)3(g) → Co* + CHCHCH* + 3 CO(g) + H2(g)", "steps": [{"step": "Co(CH2CHCH2)(CO)3(g) → Co(CH2CHCH2)(CO)3*", "values": "as above"}, {"step": "Co(CH2CHCH2)(CO)3* → Co(CO)3* + CH2CHCH2*", "values": "as above"}, {"step": "Co(CO)3* → Co(CO)2* + CO*", "values": "as above"}, {"step": "Co(CO)2* → Co(CO)* + CO*", "values": "as above"}, {"step": "CH2CHCH2* → CH2CHCH* + H*", "values": "as above"}, {"step": "CH2CHCH* → CHCHCH* + H*", "rev-vdW-DF2": [-0.37, 5.2, 6.7, 7.7], "r²SCAN+rVV10": [-0.55, 0.87, 5.4, 6.8, 7.8], "optB88-vdW": [-0.32, 0.97, 4.4, 6.0, 7.1], "RPBE": [-0.28, 0.92, 4.9, 6.4, 7.5], "bonds_at_the_saddle": "C–H 1.77 Å", "log10_prefactor": 14.5}, {"step": "Co(CO)* → Co* + CO*", "values": "as above"}, {"step": "CO* → CO(g)", "times": "3", "values": "as above"}, {"step": "2 H* → H2*", "values": "as above"}, {"step": "H2* → H2(g)", "values": "as above"}]}, "by_thermodynamics": {"about": "Each reactant's most favourable overall reaction by itself or with the film, whatever its rate, among the calculated solids and this network's gases, by rev-vdW-DF2's free energy at 300 °C.", "Co(CH2CHCH2)(CO)3": {"reaction": "17/2 CoSi2(s) + Co(CH2CHCH2)(CO)3(g) → 19/2 CoSi(s) + 3/2 SiO2(s) + 6 SiC(s) + 5/2 H2(g)", "electronic energy, and free energy at 200, 300 and 400 °C with each gas at 1 bar, in eV": {"rev-vdW-DF2": [-11.69, -11.76, -11.69, -11.6], "r²SCAN+rVV10": [-12.51, -12.58, -12.5, -12.42], "optB88-vdW": [-12.02, -12.09, -12.01, -11.93], "RPBE": [-8.55, -8.62, -8.55, -8.46]}, "agreement": "The functionals agree on the sign at 300 °C, where they differ by up to 3.95 eV, or 35% of its mean size."}, "SiH3N(CH3)2": {"reaction": "7/4 CoSi2(s) + SiH3N(CH3)2(g) → 1/4 Si3N4(s) + 7/4 CoSi(s) + 2 SiC(s) + 9/2 H2(g)", "electronic energy, and free energy at 200, 300 and 400 °C with each gas at 1 bar, in eV": {"rev-vdW-DF2": [-1.85, -4.07, -4.39, -4.71], "r²SCAN+rVV10": [-1.9, -4.12, -4.44, -4.76], "optB88-vdW": [-1.97, -4.19, -4.51, -4.83], "RPBE": [-0.74, -2.96, -3.28, -3.61]}, "agreement": "The functionals agree on the sign at 300 °C, where they differ by up to 1.23 eV, or 30% of its mean size."}}, "decomposition_in_the_gas": {"method": "Single points in Gaussian bases in our DFT code, on PBE0-D3(BJ) structures, for the single steps that a search with the learned potential OrbMol-v2 found likeliest. Saddles have transition-state theory's rates, and bonds that break without one a ceiling, from rejoining at every collision. The rates are for 10 Pa of the vapour in 100 Pa of N2, and are forward ones alone, so less is lost where the products rejoin. Surfaces, chains and routes of several steps aren't counted, and can be far faster. Against 5 measured rates of silanes' and aluminium alkyls' eliminations at high pressure, the rates were off by a mean factor of 18.1 in ωB97M-V, 19.8 in PBE0-D3(BJ) and 86.0 in r²SCAN-D4. As free-energy barriers, in ωB97M-V, 8 differences between them of over 0.2 eV (0.68 on average) were 29% off, and 100% had the right sign. So ωB97M-V missed our pass mark (tenfold, with differences under 50% off and 85% right in sign). No transition metal's rate was checked, nor the slowing at low pressure. These rates aren't in the simulation.", "Co(CH2CHCH2)(CO)3": {"fastest_at_400_°C": "Co(CH2CHCH2)(CO)3 → Co(CH2CHCH2)(CO)2 + CO", "log10 of a ceiling on the calculated channels' forward rate per second at 200, 300 and 400 °C": {"ωB97M-V": [5.6, 6.3, 6.6], "PBE0-D3(BJ)": [4.8, 5.8, 6.3], "r²SCAN-D4": [3.1, 4.9, 5.8], "ωB97M(2)": [0.8, 3.6, 5.1], "CCSD(T)": [4.6, 5.7, 6.3]}}, "SiH3N(CH3)2": {"fastest_at_400_°C": "SiH3N(CH3)2 → SiHN(CH3)2 + H2", "log10 of the calculated channels' forward rate per second at 200, 300 and 400 °C": {"ωB97M-V": [-14.8, -9.8, -6.3], "PBE0-D3(BJ)": [-13.4, -8.7, -5.3], "r²SCAN-D4": [-12.9, -8.3, -4.9], "ωB97M(2)": [-15.8, -10.6, -7.0], "CCSD(T)": [-15.0, -10.0, -6.5]}}}}, "simulated_growth": {"about": "Simulated every 25 °C. Growth is the metal's atoms a nm² in the last cycle, and counts from 0.15. It's unlimited, as in chemical vapour deposition, if it's over 30 or if a dose of the precursor by itself still deposits over a quarter as much after 200 to 1,900 s of it, on the shared steps, which lack any traps or routes that this cycle's add. That deposit may then still be changing, by tenfold or more. What one reactant deposits otherwise is named at about that share, and etching is a net loss of the metal. Such rates assume an endless supply of gas. Self-limited growth needn't be saturated, since the cycle may clear the residues that stop a reactant by itself. A window is where growth is self-limited, the metal's share of the deposit is within 9 at.% of the film's, the precursor doesn't go on depositing with its residues, and no foreign solid is named. One is named only if it's favoured at the end of every dose (in unlimited growth, of the precursor's), among the elements and the incomplete set of compounds, nearly all binary, that were calculated. The face also has to hold over one atom a nm² of each of its foreign elements, even if only in whole ligands, so a solid may be favoured within a window too. Of several, the one that gains most for each of its atoms is named, though another may be more stable. All four functionals put every checked deposition from a halide, a carbonyl or RuO4 too far uphill, by about half of its enthalpy's mean size, so a lack of growth, or etching, may be false even where they agree.", "doubt": "The precursor's carbon has no sink in the model's main runs, so any that stays shuts the face, and limits the growth by assumption. A lack of deposition by the precursor alone, or a window's upper end, is therefore no sign that it's stable. In the other limit, if its carbon can also become graphite with no barrier, which may be too easy, the precursor alone first goes on depositing at 475 °C in rev-vdW-DF2. Only bare C atoms and chains become graphite, so any other fragments can jam the face, and delay that by over 100 K.", "rev-vdW-DF2": {"outcomes": {"50 to 650 °C": "no growth of CoSi2, with solid C favoured"}, "°C": [100, 150, 200, 250, 300, 350, 400], "Co in a cycle": [0.018, 0, 0, 0, 0, 0, 0.0083], "Si in a cycle": [0.037, 0, 0, 0, 0, 0, 0.017], "Co from the precursor alone, with no sink for its carbon": [0, 0, 0, 0, 0, 0, 0], "Co from the precursor alone, if its residues can form solids, and its carbon graphite, with no barrier": [0, 0, 0, 0, 0, 0, 0], "still_changing_in_the_last_cycle": "50, 100 and 425 to 475 °C", "earlier_cycles_that_did_grow_where_the_last_doesn't,_if_ten_or_more": {"250 °C": 10}, "C left in broken ligands by its first dose": [3.6, 4.2, 6.7, 10, 10, 11, 11], "at_400_°C_where_the_cycles_give_no_growth": {"left_on_each_nm2": {"Si*": 15, "CHCHCH*": 4.3, "C2*": 0.86}, "most_limiting_step": "None was confirmed. Making CHCHCH* → C2H2* + CH* ten times faster both ways raises the growth a few cycles later from 0.0082 to 0.14, the most of 23 tried that pile up no residue, but that gain fades. Over the last 20 of 200 more cycles the mean growth is 0.007 with that haste, and 0.0066 without. No other step was followed so long."}}, "r²SCAN+rVV10": {"outcomes": {"50 °C": "no growth of CoSi2, with solid Si3N4 favoured", "75 to 650 °C": "no growth of CoSi2, with solid C favoured"}, "°C": [100, 150, 200, 250, 300, 350, 400], "Co in a cycle": [0, 0, 0, 0, 0.021, 0, 0], "Si in a cycle": [0, 0, 0, 0, 0.042, 0, 0], "Co from the precursor alone, with no sink for its carbon": [0, 0, 0, 0, 0, 0, 0], "Co from the precursor alone, if its residues can form solids, and its carbon graphite, with no barrier": [0, 0, 0, 0, 0, 0, 0], "still_changing_in_the_last_cycle": "275, 325 to 350 and 500 to 525 °C", "earlier_cycles_that_did_grow_where_the_last_doesn't,_if_ten_or_more": {"375 °C": 15, "400 °C": 12}, "C left in broken ligands by its first dose": [6.5, 8.2, 11, 14, 15, 15, 15], "at_400_°C_where_the_cycles_give_no_growth": {"left_on_each_nm2": {"Si*": 9.7, "CHCHCH*": 5.0, "SiN(CH3)2*": 1.6}, "most_limiting_step": "None was confirmed. Making N(CH3)2* → CH3NCH2* + H* ten times faster both ways raises the growth a few cycles later from -7.4e-07 to 0.00018, the most of 13 tried that pile up no residue, but that gain fades. Over the last 20 of 200 more cycles the mean growth is 2.1e-08 with that haste, and 4.5e-08 without. No other step was followed so long."}}, "optB88-vdW": {"outcomes": {"50 to 650 °C": "no growth of CoSi2, with solid C favoured"}, "°C": [100, 150, 200, 250, 300, 350, 400], "Co in a cycle": [0.026, 0, 0, 0, 0, 0, 0.026], "Si in a cycle": [0.052, 0, 0, 0, 0, 0, 0.053], "Co from the precursor alone, with no sink for its carbon": [0.0089, 0.013, 0, 0, 0, 0, 0], "Co from the precursor alone, if its residues can form solids, and its carbon graphite, with no barrier": [0.0089, 0.013, 0, 0, 0, 0, 0], "still_changing_in_the_last_cycle": "125 to 150 and 400 to 450 °C", "C left in broken ligands by its first dose": [3.4, 5.3, 9.8, 10, 10, 10, 11], "at_400_°C_where_the_cycles_give_no_growth": {"left_on_each_nm2": {"Si*": 15, "CHCHCH*": 3.7, "C2*": 1.6}, "most_limiting_step": "None was confirmed. Making CHCHCH* → C2H2* + CH* ten times faster both ways raises the growth a few cycles later from 0.026 to 0.25, the most of 24 tried that pile up no residue, but that gain fades. Over the last 20 of 200 more cycles the mean growth is 0.0019 with that haste, and 0.014 without. No other step was followed so long."}}, "RPBE": {"outcomes": {"50 °C": "no growth of CoSi2", "75 °C": "no growth of CoSi2, with solid SiC favoured", "100 °C": "no growth of CoSi2, with solid Si3N4 favoured", "125 to 650 °C": "no growth of CoSi2, with solid C favoured"}, "°C": [100, 150, 200, 250, 300, 350, 400], "Co in a cycle": [0.045, 0, 0.0072, 0, 0, 0, 0], "Si in a cycle": [0.091, 0, 0.015, 0.0077, 0.0066, 0.0069, 0.0089], "Co from the precursor alone, with no sink for its carbon": [0, 0, 0, 0, 0, 0, 0], "Co from the precursor alone, if its residues can form solids, and its carbon graphite, with no barrier": [0, 0, 0, 0, 0, 0, 0], "still_changing_in_the_last_cycle": "75 to 100, 200 to 275 and 550 °C", "C left in broken ligands by its first dose": [0, 0, 0, 0, 0, 0.008, 0.014], "at_400_°C_where_the_cycles_give_no_growth": {"left_on_each_nm2": {"Si*": 15, "Co*": 2.0, "C2*": 0.82}, "most_limiting_step": "None was confirmed. Making SiH3N(CH3)2* → SiH2N(CH3)2* + H* ten times faster both ways raises the growth a few cycles later from 0.0042 to 0.021, the most of 2 tried that pile up no residue, but that gain fades. Over the last 20 of 200 more cycles the mean growth is 0.0026 with that haste, and 0.0024 without. No other step was followed so long."}}, "rev-vdW-DF2, if every adsorbate crowds every other": {"50 to 75 °C": "no growth of CoSi2", "100 to 325 °C": "no growth of CoSi2, with solid C favoured", "350 °C": "no growth of CoSi2, with solid SiC favoured", "375 to 425 °C": "no growth of CoSi2, with solid C favoured", "450 °C": "self-limited growth, with solid C favoured", "475 °C": "no growth of CoSi2, with solid C favoured", "500 to 550 °C": "no growth of CoSi2; the precursor by itself deposits more if its residues can form Co3C (which is unstable to its elements at 300 °C, and so stands for an impure film)", "575 to 650 °C": "self-limited growth, with solid C favoured; the precursor by itself deposits more if its residues can form Co3C (which is unstable to its elements at 300 °C, and so stands for an impure film)"}}, "one_simulated_cycle": {"about": "Cycle 100 of rev-vdW-DF2's simulation at 400 °C, on each nm². Only the largest amounts are given.", "doses": [{"dose": "Co(CH2CHCH2)(CO)3", "gases_given_off_less_taken_up": {"CO(g)": 0.025, "H2(g)": 0.01, "Co(CH2CHCH2)(CO)3(g)": -0.0083}, "left_after_its_purge": {"Si*": 15, "CHCHCH*": 4.3, "C2*": 0.86}, "change_in_solids": {}}, {"dose": "SiH3N(CH3)2", "gases_given_off_less_taken_up": {"H2(g)": 0.037, "SiH3N(CH3)2(g)": -0.017, "CH3NCH2(g)": 0.017, "C2H2(g)": 0.0094}, "left_after_its_purge": {"Si*": 15, "CHCHCH*": 4.3, "C2*": 0.86}, "change_in_solids": {}}]}, "simulated_window_up_to_400_°C": {"rev-vdW-DF2": "none", "r²SCAN+rVV10": "none", "optB88-vdW": "none", "RPBE": "none", "agreement": "No functional has one.", "rev-vdW-DF2, if every adsorbate crowds every other": "none"}}